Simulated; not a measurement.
{"material": "amorphous Be₂Nd₂O₅ on GaN", "family": "amorphous insulators on GaN and silicon carbide", "design": {"channel": "GaN", "host": "Be", "guest": "Nd", "share": 0.5, "nitrogen": 0}, "what": "one cell of amorphous Be₂Nd₂O₅", "formula": "Be26Nd26O65", "method": "Quenched from the melt with the learned potential PET-MAD, which also gave the vibrations, and relaxed with its cell in r²SCAN (our DFT code). The gap with vibrations is from one snapshot, so its difference from the gap at rest is noisy. A gap is at Γ. It passes over one filled level for every 20 anions, and up to as many empty ones that are spread over fewer than ten atoms. The optical permittivity is from r²SCAN in VASP.", "check_against_measurements": {"summary": "Barriers for holes were compared with 18 photoemission values from three groups, mostly of simple oxides on GaN. A change of insulator within one group's values was 0.63 eV off, against 1.03 eV for predicting no change, but among the metal oxides alone it was hardly better than predicting no change. Barriers for electrons failed the same check (1.6 eV off, no better than no change), and oxynitrides, the interface's own dipole and the other properties are unchecked.", "properties": {"barrier for holes": {"bar": "missed, with an error in a change of 0.63 eV, where 0.5 was allowed and predicting no change gives 1.03", "least_change_taken_as_resolved": "0.65 eV"}}, "failed": {"barrier for electrons": "an error in a change of 1.63 eV, against a bar of 0.50 and 1.60 for predicting no change"}}, "known_limit": "Against 12 measured cases on GaN and SiC, ten of this method's conduction edges were within about 0.8 eV, as often high as low. MgO's was about 3 eV too low, and that of an oxide of Al and Ti 1.5 eV too high. So a change in the barrier for electrons between insulators was no better than predicting none. Where our DFT code holds a lanthanide's 4f shell in the core, it uses pslibrary's PAW files with an added f projector. That projector was set by agreement with VASP, so a repeat in VASP isn't wholly independent.", "caveats": ["The learned potential treated Nd as La. DFT has Nd with its 4f shell in the core, so the edges leave out any 4f levels.", "By our own rule, a cell is partly crystallised if its cations' strongest Bragg peak is over half a perfect crystal's. Glassy ones have 0.15 to 0.4 of it, and some lie between.", "The hybrid's gaps of these glasses can miss those of real films by about 2 eV either way. Silica's is 9.9 eV against a measured 8.9 (Afanas'ev and Stesmans, 2000), and MgO's barriers on GaN are 2.3 eV for holes and 0.1 for electrons, against a measured 1.2 and 2.8 (Supardan and colleagues, 2019)."], "quench_ps": 14.1, "partly_crystallised": false, "density_g_cm3": 5.616, "optical_permittivity_zz": 3.722, "gap_ev": {"r2scan": 4.184, "hse06": 5.188, "dielectric_dependent_pbe0": 6.094, "dielectric_dependent_pbe0_with_vibrations": 5.84}, "cations": {"Be": {"anions_around": 3.654, "median_bond_angstrom": 1.618}, "Nd": {"anions_around": 7.115, "median_bond_angstrom": 2.448}}, "largest_force_left_ev_angstrom": 0.041, "structure_from_learned_potential": {"lattice_angstrom": [[11.59, 0.0, 0.0], [0.0, 11.59, 0.0], [0.0, 0.0, 11.59]], "sites_fractional": [["O", 0.9438, 0.1595, 0.4235], ["Be", 0.4253, 0.8235, 0.7035], ["Nd", 0.0805, 0.9346, 0.6577], ["O", 0.9676, 0.7098, 0.2871], ["Be", 0.0115, 0.7339, 0.1574], ["O", 0.6544, 0.4714, 0.5864], ["Nd", 0.4117, 0.114, 0.6414], ["Nd", 0.4105, 0.6298, 0.5517], ["Nd", 0.7961, 0.0565, 0.5177], ["Nd", 0.7223, 0.5978, 0.9406], ["O", 0.6029, 0.3666, 0.2727], ["Be", 0.4761, 0.3608, 0.2445], ["O", 0.3107, 0.297, 0.6063], ["Nd", 0.3868, 0.8441, 0.2106], ["O", 0.0036, 0.5974, 0.4998], ["O", 0.6442, 0.4405, 0.8227], ["Be", 0.1803, 0.3289, 0.0642], ["Be", 0.5799, 0.4383, 0.6984], ["O", 0.2164, 0.0265, 0.537], ["Nd", 0.7245, 0.2457, 0.7791], ["O", 0.7622, 0.6611, 0.6205], ["O", 0.8983, 0.7426, 0.0675], ["O", 0.4419, 0.4869, 0.7001], ["O", 0.4077, 0.6932, 0.356], ["O", 0.0766, 0.3718, 0.1468], ["Nd", 0.6987, 0.9224, 0.8019], ["O", 0.1348, 0.3072, 0.933], ["O", 0.5683, 0.0884, 0.5108], ["Nd", 0.8776, 0.7568, 0.4701], ["O", 0.5979, 0.6926, 0.4995], ["O", 0.726, 0.5728, 0.1453], ["Nd", 0.5749, 0.5752, 0.2932], ["O", 0.0534, 0.3356, 0.5407], ["O", 0.3416, 0.6599, 0.0923], ["O", 0.0403, 0.7119, 0.8862], ["O", 0.5473, 0.9606, 0.2394], ["Nd", 0.2152, 0.7619, 0.9761], ["Be", 0.4259, 0.3736, 0.6079], ["Nd", 0.5251, 0.384, 0.9904], ["O", 0.9816, 0.9379, 0.4857], ["Nd", 0.3797, 0.0772, 0.9497], ["Nd", 0.2572, 0.3802, 0.4107], ["Be", 0.6528, 0.7488, 0.62], ["Be", 0.1438, 0.1314, 0.0778], ["O", 0.2181, 0.4783, 0.7923], ["Be", 0.9417, 0.7894, 0.8245], ["Be", 0.4687, 0.6704, 0.0516], ["Nd", 0.111, 0.0267, 0.3583], ["O", 0.441, 0.4679, 0.169], ["O", 0.3884, 0.2712, 0.2869], ["O", 0.9102, 0.3434, 0.7999], ["O", 0.248, 0.2082, 0.1053], ["Be", 0.3196, 0.5299, 0.1442], ["O", 0.8129, 0.0644, 0.7228], ["O", 0.0336, 0.1411, 0.1529], ["Be", 0.8572, 0.6743, 0.7135], ["Be", 0.275, 0.8957, 0.5133], ["O", 0.4707, 0.2053, 0.087], ["O", 0.701, 0.2802, 0.0049], ["O", 0.2642, 0.8895, 0.3705], ["O", 0.7461, 0.8741, 0.3641], ["Be", 0.8587, 0.2137, 0.3336], ["Be", 0.9204, 0.0633, 0.815], ["O", 0.446, 0.4317, 0.4777], ["Be", 0.3488, 0.4439, 0.782], ["Be", 0.4697, 0.6964, 0.8233], ["O", 0.2213, 0.5268, 0.2488], ["O", 0.549, 0.7256, 0.1406], ["O", 0.8824, 0.1246, 0.9297], ["O", 0.5119, 0.6341, 0.9316], ["Nd", 0.8874, 0.5227, 0.2368], ["O", 0.0632, 0.6091, 0.1008], ["Nd", 0.6523, 0.1341, 0.1607], ["O", 0.1477, 0.0431, 0.9782], ["Be", 0.0396, 0.2676, 0.231], ["Be", 0.1462, 0.0913, 0.8559], ["O", 0.55, 0.7579, 0.7274], ["Nd", 0.6107, 0.2925, 0.4623], ["Nd", 0.8739, 0.4417, 0.5667], ["O", 0.1222, 0.2396, 0.3422], ["O", 0.7397, 0.1603, 0.3373], ["Be", 0.9219, 0.4708, 0.8305], ["O", 0.4016, 0.888, 0.5902], ["Be", 0.6883, 0.5871, 0.5274], ["Be", 0.139, 0.499, 0.1376], ["O", 0.3499, 0.7509, 0.7888], ["Be", 0.3634, 0.2235, 0.168], ["O", 0.9098, 0.5163, 0.956], ["Be", 0.0353, 0.2517, 0.4431], ["O", 0.9046, 0.3107, 0.2593], ["O", 0.3542, 0.9009, 0.0208], ["O", 0.6968, 0.8798, 0.6061], ["O", 0.8077, 0.7375, 0.8305], ["Nd", 0.1376, 0.2876, 0.7199], ["O", 0.9596, 0.7684, 0.6792], ["O", 0.1964, 0.7891, 0.5655], ["Nd", 0.9221, 0.2946, 0.0073], ["O", 0.9246, 0.5527, 0.7303], ["O", 0.2434, 0.4557, 0.0462], ["O", 0.2612, 0.108, 0.7902], ["O", 0.7662, 0.5576, 0.4065], ["Nd", 0.1702, 0.6865, 0.3669], ["O", 0.0446, 0.108, 0.7698], ["O", 0.1052, 0.8369, 0.1435], ["Be", 0.236, 0.4079, 0.9161], ["O", 0.9419, 0.9237, 0.846], ["O", 0.2339, 0.5561, 0.5092], ["Be", 0.979, 0.6404, 0.9921], ["O", 0.5341, 0.2958, 0.662], ["Nd", 0.1155, 0.6239, 0.6686], ["O", 0.7756, 0.2591, 0.5791], ["Nd", 0.7258, 0.8156, 0.1782], ["O", 0.3649, 0.354, 0.8789], ["Nd", 0.5584, 0.9024, 0.4394], ["Nd", 0.9567, 0.9622, 0.0429], ["O", 0.7527, 0.9764, 0.0772], ["O", 0.5332, 0.0502, 0.8107]]}, "structure_after_r2scan": {"lattice_angstrom": [[11.463, 0.338, 0.15], [0.338, 11.23, -0.257], [0.15, -0.257, 11.56]], "sites_fractional": [["O", 0.9401, 0.1632, 0.4203], ["Be", 0.3995, 0.808, 0.6974], ["Nd", 0.0439, 0.9458, 0.6467], ["O", 0.9754, 0.7274, 0.2984], ["Be", 0.0163, 0.7509, 0.1701], ["O", 0.6129, 0.4868, 0.5756], ["Nd", 0.4305, 0.1231, 0.6657], ["Nd", 0.4343, 0.6066, 0.5318], ["Nd", 0.7871, 0.0579, 0.5041], ["Nd", 0.7164, 0.5903, 0.9627], ["O", 0.5972, 0.3629, 0.2745], ["Be", 0.4716, 0.3699, 0.2351], ["O", 0.3089, 0.3103, 0.6424], ["Nd", 0.3832, 0.8321, 0.2178], ["O", 0.0011, 0.5667, 0.4536], ["O", 0.6459, 0.4481, 0.8101], ["Be", 0.1848, 0.3218, 0.0676], ["Be", 0.5708, 0.4437, 0.6981], ["O", 0.1793, 0.0414, 0.5368], ["Nd", 0.7376, 0.2568, 0.7793], ["O", 0.7648, 0.6392, 0.6208], ["O", 0.9099, 0.773, 0.0764], ["O", 0.4244, 0.4993, 0.7173], ["O", 0.4253, 0.6835, 0.3477], ["O", 0.0805, 0.3778, 0.1566], ["Nd", 0.7157, 0.9276, 0.7975], ["O", 0.1301, 0.3015, 0.942], ["O", 0.5716, 0.0919, 0.5152], ["Nd", 0.8638, 0.7527, 0.4754], ["O", 0.6176, 0.6922, 0.4795], ["O", 0.7674, 0.5994, 0.169], ["Nd", 0.6019, 0.5707, 0.2721], ["O", 0.0657, 0.3235, 0.5461], ["O", 0.3405, 0.6656, 0.0909], ["O", 0.0471, 0.7219, 0.8883], ["O", 0.5385, 0.9258, 0.2602], ["Nd", 0.2169, 0.7831, 0.983], ["Be", 0.423, 0.3686, 0.6095], ["Nd", 0.4984, 0.4033, 0.9611], ["O", 0.9614, 0.9301, 0.4732], ["Nd", 0.3959, 0.07, 0.9547], ["Nd", 0.2408, 0.3834, 0.4129], ["Be", 0.6445, 0.7349, 0.6202], ["Be", 0.1561, 0.1104, 0.0734], ["O", 0.1961, 0.4663, 0.7981], ["Be", 0.9363, 0.7877, 0.8307], ["Be", 0.4652, 0.6801, 0.0312], ["Nd", 0.0977, 0.011, 0.3472], ["O", 0.4553, 0.4769, 0.1551], ["O", 0.3731, 0.2935, 0.2717], ["O", 0.9229, 0.346, 0.7964], ["O", 0.2588, 0.1917, 0.0945], ["Be", 0.3278, 0.5375, 0.147], ["O", 0.8326, 0.0629, 0.7089], ["O", 0.0426, 0.1363, 0.1434], ["Be", 0.8568, 0.6671, 0.7158], ["Be", 0.2587, 0.9114, 0.5247], ["O", 0.4854, 0.2141, 0.0795], ["O", 0.7094, 0.3542, 0.011], ["O", 0.2628, 0.8871, 0.3803], ["O", 0.7435, 0.883, 0.3773], ["Be", 0.8581, 0.2151, 0.328], ["Be", 0.9146, 0.0686, 0.8257], ["O", 0.4281, 0.4033, 0.4808], ["Be", 0.3234, 0.4104, 0.7584], ["Be", 0.4417, 0.6397, 0.7908], ["O", 0.2265, 0.5322, 0.2534], ["O", 0.5716, 0.7078, 0.1053], ["O", 0.8534, 0.1464, 0.93], ["O", 0.4928, 0.615, 0.9143], ["Nd", 0.9232, 0.5236, 0.2653], ["O", 0.0705, 0.6196, 0.1042], ["Nd", 0.6814, 0.2005, 0.1433], ["O", 0.1623, 0.0096, 0.9768], ["Be", 0.0411, 0.2598, 0.2253], ["Be", 0.1605, 0.0651, 0.8584], ["O", 0.5199, 0.725, 0.6973], ["Nd", 0.6141, 0.2968, 0.4637], ["Nd", 0.889, 0.438, 0.569], ["O", 0.1212, 0.2321, 0.3358], ["O", 0.7381, 0.1677, 0.3344], ["Be", 0.9394, 0.4791, 0.8272], ["O", 0.3853, 0.9007, 0.6005], ["Be", 0.6911, 0.5742, 0.5168], ["Be", 0.1485, 0.5054, 0.1396], ["O", 0.3196, 0.7318, 0.7776], ["Be", 0.3696, 0.2282, 0.1572], ["O", 0.9191, 0.5281, 0.954], ["Be", 0.0436, 0.2377, 0.446], ["O", 0.8969, 0.2998, 0.2365], ["O", 0.3836, 0.8882, 0.0203], ["O", 0.6898, 0.8673, 0.6151], ["O", 0.8021, 0.7284, 0.8389], ["Nd", 0.1291, 0.2683, 0.7282], ["O", 0.9488, 0.7685, 0.6801], ["O", 0.1797, 0.8029, 0.5737], ["Nd", 0.9314, 0.3167, 0.007], ["O", 0.9494, 0.5533, 0.7231], ["O", 0.253, 0.4469, 0.0479], ["O", 0.2735, 0.0917, 0.7966], ["O", 0.7694, 0.5162, 0.4097], ["Nd", 0.1665, 0.6928, 0.3847], ["O", 0.0477, 0.0966, 0.7952], ["O", 0.1094, 0.8593, 0.1655], ["Be", 0.229, 0.3987, 0.9154], ["O", 0.9192, 0.9268, 0.8564], ["O", 0.2375, 0.5652, 0.5206], ["Be", 0.9841, 0.6531, 0.9992], ["O", 0.5351, 0.3015, 0.6655], ["Nd", 0.1367, 0.6384, 0.6922], ["O", 0.7756, 0.2716, 0.5825], ["Nd", 0.7184, 0.836, 0.1875], ["O", 0.3523, 0.3287, 0.8653], ["Nd", 0.5479, 0.8966, 0.4515], ["Nd", 0.9493, 0.971, 0.0476], ["O", 0.7576, 0.0043, 0.1031], ["O", 0.5526, 0.0694, 0.8188]]}, "run_times": ["r²SCAN and HSE06 on the channel's crystal in our DFT code (4 atoms): 11 s on 16 vCPUs (Intel Xeon).", "melt, quench and vibrations of the glass with PET-MAD, 6 runs (117 atoms): 1,978 to 2,668 s each on 4 vCPUs (AMD EPYC).", "r²SCAN relaxation of the glass in our DFT code, 6 runs (117 atoms): 189 to 383 s each on 16 vCPUs (AMD EPYC, Intel Xeon).", "levels of the glass in our DFT code, once with HSE06 and twice with dielectric-dependent PBE0, 6 runs (117 atoms): 188 to 441 s each on 16 vCPUs (AMD EPYC, Intel Xeon).", "melt and quench of the insulator on the channel with PET-MAD, 10 runs (294 atoms): 1,024 to 3,046 s each on 16 vCPUs (AMD EPYC).", "r²SCAN relaxation of the stack in our DFT code, 10 runs (384 atoms): 385 to 905 s each on 16 vCPUs (AMD EPYC, Intel Xeon)."]}